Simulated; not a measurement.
{"step": "Ru(C2H4)Cl3* → RuCl3* + C2H4*", "face": "RuAl(110)", "about": "Part of a network of reactions for the thermal atomic layer deposition of RuAl on itself. The slab was cut from the crystal at rev-vdW-DF2's lattice (a = 2.993 Å), and is 6.3 Å thick, with its lowest 50% of atoms held and Al and Ru outermost. In rev-vdW-DF2 its surface energy is 42% above that of the lowest face that was tried, (100), at chemical potentials midway between those of the film's equilibria with its two neighbouring solids. In rev-vdW-DF2's tests of this slab with Cl, CO and an adatom, a finer k-mesh than the energies' moved an energy of adsorption by up to 0.007 eV (0.4%), a wider cell (where the site was the same) by 0.01 eV (0.6%), and more held layers by 0.05 eV (2.7%), where the percentages are of those energies' mean size. The clean slab has no moment in rev-vdW-DF2, but r²SCAN+rVV10 has a magnetic state that is 1 meV an atom lower, which isn't used.", "method": "Plane-wave PAW DFT in our DFT code. rev-vdW-DF2 made the structures and vibrations, from starts that learned potentials proposed, and r²SCAN+rVV10, optB88-vdW and RPBE are single points on those structures. optB88-vdW is close kin to rev-vdW-DF2, so their agreement shows little, and RPBE has no dispersion, so it binds large fragments too weakly. A star marks what is adsorbed. Each fragment is alone in its cell on a clean face, where a film that grows is crowded and rough. Energies are electronic, with no zero-point energy unless they say so. The slab is Al32Ru32, with its lowest 32 atoms held, in a cell of 1.01 nm² by 22.5 Å, with a dipole correction. Its k-mesh is 2×2 shifted for structures and 3×3 for energies, which are extrapolated from a Gaussian smearing of 0.2 eV. Each energy had a search for lower electronic states. rev-vdW-DF2's also tested for a magnet, and the other methods have spin only where it found one. Wavenumbers are with the slab held still, so by the reduced mass the stretch of a bond to one of its atoms is too low, by up to about half where that atom is much the lighter. Reactants and products are each at their lowest found, and apart, from runs that aren't among those timed here. Atoms count as bonded within 1.22 times the sum of their covalent radii plus 0.1 Å, and hollows of different stacking aren't told apart.", "search": "The learned potential PET-MAD began 32 scans, and refined the lowest, which it also tried at 24 other places. Another learned potential climbed from 32 copies of the lowest tops. DFT tried 2 of the lowest paths, and a lower one may exist. Moves between sites and conformers are taken to be faster than the step. One calculator jumped between all these structures, which is the likely cause of any warning on its trajectory's energy.", "known_errors": ["Against 15 barriers of small molecules on Ru, Rh, Ir and NiAl, derived from measurements (three are those of functionals that match molecular beams, one of them RPBE), the mean absolute error was 0.41 eV (46% of the mean size) in rev-vdW-DF2, 0.50 (55%) in r²SCAN+rVV10, 0.35 (39%) in optB88-vdW and 0.16 (18%) in RPBE. On average rev-vdW-DF2 put the 7 from the gas 0.56 eV (77%) too low, the 5 splittings on the surface 0.29 eV (31%) too low and the 3 recombinations 0.28 eV (22%) too high. In rev-vdW-DF2, 29 differences between them of over 0.2 eV (0.87 on average) were 58% off, and 86% had the right sign. So rev-vdW-DF2 missed our pass mark (0.2 eV and 25%, with differences under 50% off and 85% right in sign). RPBE met it. Trends between faces are barely tested. No measured case had a halogen, a precursor or a large ligand, or was on Mo or a silicide.", "In all 26 whole reactions that were checked against tabulated enthalpies (of metal halides, carbonyls and RuO₄), all four methods put the way from the gaseous precursor to the film too far uphill, by a mean 1.6 to 1.9 eV a molecule (47% to 57% of the mean size). Their spread doesn't show this error, and how it's shared among the steps is unknown.", "A random 162 steps were searched again on PET-MAD alone, about three times as hard and from another seed. In rev-vdW-DF2 its top was over 0.1 eV lower (about 14% of a typical barrier) in 24, and that much higher in 11. Only 10 of the lower ones were converged saddles that lead to the products, and those were at most 0.5 eV lower.", "As a test of the program alone, VASP made r²SCAN+rVV10 single points on the same structures for 1099 steps of smaller fragments without spin. Its barriers differed from our DFT code's by a mean 0.004 eV (0.6% of their mean size), and by at most 0.03."], "outcome": "The top is a saddle that was converged on DFT's forces, with a negative curvature along its mode. DFT relaxations from its two sides gave the structures before and after it. Those could stop at 0.05 eV/Å, so either may be a shelf and no true minimum.", "top_above_the_reactants_eV": {"rev-vdW-DF2": 0.16, "r²SCAN+rVV10": 0.11, "optB88-vdW": 0.17, "RPBE": 0.15, "range": "0.06 eV, 41% of their mean size (0.06 eV without RPBE)"}, "reaction_energy_eV": {"rev-vdW-DF2": 0.14, "r²SCAN+rVV10": 0.15, "optB88-vdW": 0.22, "RPBE": 0.2, "range": "0.08 eV, 45% of their mean size (0.08 eV without RPBE)", "signs": "agree"}, "rates": {"about": "By transition-state theory, at kT/h over the highest in free energy of the top and the two sides, with no tunnelling, diffusion or count of equivalent paths. Where two fragments meet, a constant is per site, and is to be multiplied by both coverages. The adsorbate's atoms vibrate harmonically on a rigid slab, with imaginary modes and those under 50 cm⁻¹ raised to that, which understates the entropy of what is loosely bound.", "°C": [200, 300, 400], "forward": {"rev-vdW-DF2_zero_point_change_to_the_top_eV": -0.04, "rev-vdW-DF2_prefactor_over_the_top_at_300_°C_per_s": "7.2e+12", "log10_rate_constant_per_s": {"rev-vdW-DF2": [11.5, 11.7, 11.9], "r²SCAN+rVV10": [12.0, 12.2, 12.3], "optB88-vdW": [11.4, 11.7, 11.9], "RPBE": [11.6, 11.9, 12.1], "range": [0.6, 0.5, 0.4], "range_without_RPBE": [0.6, 0.5, 0.4]}}, "backward": {"rev-vdW-DF2_zero_point_change_to_the_top_eV": -0.01, "rev-vdW-DF2_prefactor_over_the_top_at_300_°C_per_s": "1.3e+12", "log10_rate_constant_per_s": {"rev-vdW-DF2": [11.9, 11.9, 11.9], "r²SCAN+rVV10": [12.6, 12.5, 12.4], "optB88-vdW": [12.7, 12.6, 12.5], "RPBE": [12.7, 12.6, 12.5], "range": [0.8, 0.7, 0.6], "range_without_RPBE": [0.8, 0.7, 0.6]}}}, "in_rev-vdW-DF2": {"apart": {"Ru(C2H4)Cl3*": "Ru to 1 Al and 3 Ru; C to 1 Ru (×2); Cl to 1 Ru (×3)", "RuCl3*": "Ru to 2 Al and 2 Ru; Cl to 1 Ru; Cl to 2 Ru (×2)", "C2H4*": "C to 1 Ru; C to 1 Al and 2 Ru; H to 1 Ru"}, "along_the_path": {"before": {"eV_against_the_top_on_the_structures_mesh": -0.15, "parting_Ru1–C5_Å": 2.34, "bonded": "Ru to 1 Al and 2 Ru; C to 1 Al and 2 Ru; C to 1 Ru; Cl to 1 Ru (×3)"}, "top": {"eV_against_the_top_on_the_structures_mesh": 0.0, "parting_Ru1–C5_Å": 3.1, "bonded": "Ru to 1 Al and 2 Ru; C to 1 Al and 2 Ru; H to 1 Ru; C to 1 Ru; Cl to 1 Ru (×3)"}, "after": {"eV_against_the_top_on_the_structures_mesh": -0.05, "parting_Ru1–C5_Å": 3.75, "bonded": "Ru to 1 Al and 2 Ru; C to 2 Ru; H to 1 Ru; C to 1 Ru; Cl to 1 Ru (×3)"}}, "at_the_top": {"bonds_to_the_slab_Å": {"Ru1–Al(s)": [2.29], "Ru1–Ru(s)": [2.92, 3.07], "C2–Ru(s)": [2.24, 2.38], "C2–Al(s)": [2.47], "H3–Ru(s)": [1.99], "C5–Ru(s)": [2.15], "Cl8–Ru(s)": [2.39], "Cl9–Ru(s)": [2.39], "Cl10–Ru(s)": [2.4]}, "own_bonds_Å": {"C2–H3": 1.15, "C2–C5": 1.45, "Ru1–Cl8": 2.38, "Ru1–Cl9": 2.33, "Ru1–Cl10": 2.35}, "bader_charge_e": -1.65, "bader_charges_e": {"Ru1": 0.08, "C2": -0.35, "C5": -0.14, "Cl8": -0.44, "Cl9": -0.45, "Cl10": -0.46}, "work_function_eV": {"clean": 4.91, "with_it": 4.93}, "d_band_centre_of_the_bonded_atoms_when_clean_eV": -0.83, "largest_move_of_a_slab_atom_Å": 0.35, "wavenumbers_cm-1": "84i 51 64 77 115 142 151 190 209 219 222 234 260 278 302 344 427 617 745 900 906 1080 1116 1178 1308 1402 2414 2883 2933 3053", "structure_Å": "Ru1 0.00 0.00 1.92; C2 -3.19 -1.72 1.83; H3 -4.23 -2.20 1.99; H4 -2.41 -2.41 2.19; C5 -3.05 -0.38 2.36; H6 -3.93 0.17 2.70; H7 -2.18 -0.20 3.02; Cl8 2.28 0.22 2.53; Cl9 -0.53 2.20 2.49; Cl10 0.24 -2.27 2.49; Al(s) -0.28 -0.14 -0.34; Ru(s) 2.33 -0.03 0.15; Ru(s) -1.03 2.30 0.16; Al(s) -1.93 -2.62 -0.09; Ru(s) -2.80 -0.22 0.23; Ru(s) -4.56 -2.52 0.05; Ru(s) 0.62 -2.56 0.14"}}, "notes": ["In r²SCAN+rVV10, optB88-vdW, RPBE the top lies below the reactants or the products, so the barrier is only the rise to the higher of those."], "run_times": ["a search for a fragment's poses with the learned potential PET-MAD (74 atoms): 329 s on 16 vCPUs (Intel Xeon).", "a search for a step's saddles with the learned potential PET-MAD (74 atoms): 795 s on 16 vCPUs (Intel Xeon).", "rev-vdW-DF2 search for a saddle and its ends in our DFT code, with the learned potential PET-MAD choosing the steps (74 atoms): 519 s on 16 vCPUs (Intel Xeon).", "rev-vdW-DF2 relaxation of a slab in our DFT code (64 atoms): 22 s on 16 vCPUs (AMD EPYC).", "rev-vdW-DF2 single point on a slab in our DFT code, with a search for lower electronic states, 3 runs (64 to 74 atoms): 40 to 566 s each on 16 vCPUs (AMD EPYC, Intel Xeon).", "r²SCAN+rVV10 single point on a slab in our DFT code, with a search for lower electronic states, 2 runs (64 to 74 atoms): 60 to 222 s each on 16 vCPUs (AMD EPYC, Intel Xeon).", "optB88-vdW single point on a slab in our DFT code, with a search for lower electronic states, 2 runs (64 to 74 atoms): 31 to 61 s each on 16 vCPUs (AMD EPYC, Intel Xeon).", "RPBE single point on a slab in our DFT code, with a search for lower electronic states, 2 runs (64 to 74 atoms): 22 to 75 s each on 16 vCPUs (Intel Xeon).", "searches for saddles and their ends with a learned potential, and not DFT (74 atoms): 31 s on one shared H100.", "rev-vdW-DF2 force constants of an adsorbate by finite differences in our DFT code, 2 runs (74 atoms): 572 to 980 s each on 16 vCPUs (Intel Xeon)."]}